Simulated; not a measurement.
{"formula": "GdTi0.875Sc0.125O3", "space_group": "Pnma", "property": "random alloy", "of": {"alloy": "GdTi1-xScxO3", "x": 0.125}, "method": {"name": "r²SCAN+U (U = 1.4 eV on Ti) on a special quasirandom cell of 80 atoms, at 0 K and without the entropy of mixing; the gap is HSE06's without spin–orbit coupling, from that cell's highest filled level to its lowest empty one", "program": "The DFT code, and icet 4.0 for the arrangement", "known_error": "In our tests on seven magnetic oxides of Ti or V, HSE06's gap was 0.9 to 2.2 eV wider than the measured one."}, "notes": ["The gap is that of one small arrangement, whose outermost levels may lie on a few atoms, so it can differ in a larger cell.", "In our tests two codes' mixing energies differed by up to 1.3 meV per atom, which here would be 0.06 eV in the interaction parameter.", "r²SCAN+U can choose the wrong magnetic order for an end member, or give one to a crystal that really has none.", "The cell holds only 2 Sc atoms, so it is a rough stand-in for a random alloy.", "The distances are means over each shared site's 6 nearest atoms."], "structure": {"cell": {"a": 5.745, "b": 7.692, "c": 5.405}, "sites": [["Gd", "4c", 0.0719, 0.25, 0.4786], [{"Ti": 0.875, "Sc": 0.125}, "4a", 0, 0, 0], ["O", "4c", 0.4629, 0.25, 0.6163], ["O", "8d", 0.1924, 0.5563, 0.6933]], "relaxed_in": "r²SCAN+U", "starting_structure": "one between the relaxed GdTiO3 and GdScO3, both begun in the structure of GdTiO3, which is a calculated one from the Materials Project"}, "values": {"band_gap_eV": 2.15, "mixing_energy_meV_per_atom": 1.6, "interaction_parameter_eV_per_shared_site": 0.074, "formation_energy_eV_per_atom": -3.59, "net_spin_moment_μB_per_atom": 1.22, "mean_sizes_of_spin_moments_in_atomic_spheres_μB": {"Gd": 6.83, "Ti": 0.66}, "density_g_per_cm3": 7.03, "volume_Å3_per_atom": 11.94, "volume_above_vegards_law_percent": 0.0, "mean_nearest_neighbour_distances_Å": {"Ti–O": 2.05, "Sc–O": 2.09}}, "ground_state": {"method": "r²SCAN+U", "program": "dft", "energy_above_hull_meV_per_atom": 2}, "notes_on_the_results": {"notes": ["The cell's spins were started in the ferrimagnetic order that was found for GdTiO3, with its ions' orbitals filled as in the end members. Another cell, which was started in GdScO3's order, gave a mixing energy of 5.8 meV per atom, at x = 0.125. No other start was tried, so a lower state may exist, and a real alloy's spins may be disordered. The mixing energy is taken from each end member's own lowest state, which for GdScO3 is antiferromagnetic.", "Of its spins, 14 of the 14 on Ti ended against the net moment, and none had turned over.", "The structure is the supercell's average, in GdTiO3's symmetry, and the atoms lie up to 0.09 Å from its sites. A learned potential took the relaxation's first steps, and DFT finished it.", "The formation energy is relative to ferromagnetic hcp Gd, Ti's fitted energy, hcp Sc (ferromagnetic in r²SCAN, unlike the real metal; the moments lower that metal by about 40 meV per Sc atom) and O₂'s fitted energy."]}, "run_times": {"this_property": ["r²SCAN+U single point, 27 runs (20 atoms, spin-polarised): from 12 s (24 k-points, light settings) to 42 s (180 k-points) on 4 vCPUs, summing to 11 min.", "r²SCAN+U single point, 18 runs (spin-polarised): from 9 s to 32 s (both of those: 20 atoms, 36 k-points, light settings) on 16 vCPUs, summing to 5.0 min.", "r²SCAN+U search for the lowest filling of the orbitals, 2 runs (20 atoms, 18 k-points, spin-polarised, light settings): 18 s to 3.8 min each on 4 vCPUs.", "r²SCAN+U relaxation, 2 runs (20 atoms, spin-polarised): 14 s (36 k-points, 6 steps) and 60 s (90 k-points, 8 steps) on 16 vCPUs.", "r²SCAN+U single point with band energies, 3 runs (20 atoms, 180 k-points, spin-polarised): from 13 s (bands at 10 k-points) to 26 s (bands at 73 k-points) on 16 vCPUs (AMD EPYC), summing to 56 s.", "The learned potential PET-OMat, first guess at the structure, which DFT may not use (20 atoms): 9 s on 4 vCPUs (AMD EPYC).", "r²SCAN single point, 11 runs (20 atoms, spin-polarised): from 20 s (36 k-points) to 31 s (36 k-points, light settings) on 4 vCPUs, summing to 4.8 min.", "r²SCAN single point, 12 runs (spin-polarised): from 14 s (40 atoms, 24 k-points, light settings) to 38 s (20 atoms, 150 k-points) on 16 vCPUs (Intel Xeon), summing to 4.7 min.", "r²SCAN relaxation (20 atoms, 36 k-points, spin-polarised, 6 steps): 20 s on 16 vCPUs (Intel Xeon).", "r²SCAN single point with band energies, 2 runs (20 atoms, 150 k-points, spin-polarised): 31 s (bands at 4 k-points) and 35 s (bands at 70 k-points) on 16 vCPUs (Intel Xeon).", "The learned potential PET-OMat, relaxations of the shaken end members, with the choice of their supercell (80 atoms): 32 s on 4 vCPUs (AMD EPYC).", "icet and the learned potential PET-OMat, search for a special quasirandom structure, and its relaxation to start DFT from (80 atoms): 32 s on 4 vCPUs (AMD EPYC).", "r²SCAN+U relaxation, 2 runs (80 atoms, 12 k-points, spin-polarised, 6 steps): 3.1 to 5.1 min each on 16 vCPUs.", "r²SCAN+U single point, 2 runs (80 atoms, 48 k-points, spin-polarised): 4.6 to 13 min each on 16 vCPUs.", "r²SCAN+U single point with band energies, 2 runs (80 atoms, 48 k-points, spin-polarised): 5.1 min (bands at 21 k-points) and 9.0 min (bands at 36 k-points) on 16 vCPUs.", "HSE06 single point with band energies (80 atoms, 8 k-points, bands at 1 k-point, spin-polarised): 3.0 min on 32 vCPUs (AMD EPYC).", "Together these used 17 vCPU-hours.", "Its runs, timed or not, include those on its pure end members."]}}